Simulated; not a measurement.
{"formula": "La6AuIn3", "space_group": "Pnnm", "property": "electric field gradients and quadrupole couplings", "method": {"name": "r²SCAN", "program": "dft", "known_error": "These runs use's own PAW data, which differ from the ground state's."}, "notes": ["The gradients are for atoms at rest. Vzz is the tensor's principal value of largest size. A coupling is the size of eQVzz/h, for the isotope's tabulated quadrupole moment Q (Stone, IAEA, INDC(NDS)-0833, 2021). A site's number counts its element's sites in the structure's order.", "Spin–orbit coupling is left out, which can move the gradients at and beside Au and In. In our tests it moved some heavy elements' by next to nothing, and Bi's in Bi₂Se₃ by over half."], "values": {"sites": {"La1": {"Vzz_1e21_V_per_m2": -4.04, "asymmetry": 0.04, "isotope": "139La", "quadrupole_coupling_size_MHz": 20.1, "highest_NQR_line_MHz": 4.31}, "La2": {"Vzz_1e21_V_per_m2": -4.44, "asymmetry": 0.06, "isotope": "139La", "quadrupole_coupling_size_MHz": 22.1, "highest_NQR_line_MHz": 4.74}, "La3": {"Vzz_1e21_V_per_m2": -2.56, "asymmetry": 0.2, "isotope": "139La", "quadrupole_coupling_size_MHz": 12.8, "highest_NQR_line_MHz": 2.72}, "Au": {"Vzz_1e21_V_per_m2": 49.1, "asymmetry": 0.02, "Vzz_axis": "along b (towards a neighbouring La)", "isotope": "197Au", "quadrupole_coupling_size_MHz": 650, "highest_NQR_line_MHz": 325}, "In1": {"Vzz_1e21_V_per_m2": 11.9, "asymmetry": 0.24, "isotope": "115In", "quadrupole_coupling_size_MHz": 222, "highest_NQR_line_MHz": 36.9}, "In2": {"Vzz_1e21_V_per_m2": 5.68, "asymmetry": 0.14, "isotope": "115In", "quadrupole_coupling_size_MHz": 106, "highest_NQR_line_MHz": 17.7}}}, "structure": {"cell": {"a": 9.734, "b": 11.862, "c": 5.635}, "sites": [["La", "4g", -0.0001, 0.2395, 0], ["La", "4g", 0.3298, 0.9481, 0], ["La", "4g", 0.3372, 0.559, 0], ["Au", "2a", 0, 0, 0], ["In", "2c", 0, 0.5, 0], ["In", "4g", 0.3334, 0.2514, 0]], "relaxed_in": "r²SCAN", "starting_structure": "a calculated one from the Alexandria database"}, "ground_state": {"method": "r²SCAN", "program": "dft", "energy_above_hull_meV_per_atom": 84, "magnetic_order": "none"}, "notes_on_the_results": {"notes": ["Among the atoms of Au, Vzz lies along 2 different directions.", "By Löwdin's projections in the DFT code, Au's d orbitals hold 9.48 electrons, and dxy + dx²−y² − (dxz + dyz)/2 − dz² is +0.05, with z along the axis of Vzz. These counts move charge from anions to cations, so they compare only between sites with like neighbours, and to about 0.03 electron. A positive imbalance makes Vzz more positive, but uneven p orbitals, which aren't counted, often outweigh it.", "The gradient at Au is less sure than the known error says. Those of linear gold(I) were 11 to 38% too small, and those of square-planar gold(III) up to 1.9 mm/s off, most of all where the measured one is near zero.", "At La1, La2, La3, In1 and In2, a coarser mesh of k-points may change the gradient by up to a quarter, or by 0.04 × 10²¹ V/m² where it is small."]}, "run_times": {"this_property": ["r²SCAN single point with electric field gradients (20 atoms, 320 k-points): 3.2 min on 4 vCPUs (Intel Xeon).", "r²SCAN single point with electric field gradients on a coarser k-mesh as a check (20 atoms, 144 k-points): 63 s on 4 vCPUs (Intel Xeon).", "r²SCAN single point (20 atoms, 144 k-points): 43 s on 16 vCPUs (Intel Xeon).", "Together these used 28 vCPU-minutes."]}}